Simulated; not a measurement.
{"formula": "SeO2", "space_group": "P4_12_12", "property": "Bader charges", "method": {"name": "r²SCAN, with Bader's analysis of the density", "program": "our DFT code", "known_error": "In our tests on over 100 crystals, our DFT code's and VASP's mean charges of an element differed by 0.01 e in the median, and by about 0.3 e at most, in perchlorates, where our DFT code's match a calculation with all the electrons."}, "notes": ["A Bader charge is not an oxidation state: in a salt it's usually smaller, and in an alloy it also counts how the atoms share the space.", "Our own script averages the atoms' charges, and gives any maximum of the density on a bond between two like atoms of a non-metal or metalloid to those atoms.", "The remaining notes are on the crystal's structure and ground state.", "The gap in r²SCAN is typically 20 to 30% too narrow, by our tests."], "values": {"mean_charges_e": {"Se": 2.11, "O": -1.05}, "mean_basin_volumes_Å3": {"Se": 14.0, "O": 15.1}}, "structure": {"cell": {"a": 4.967, "c": 7.152}, "sites": [["Se", "4a", 0.0624, 0.0624, 0], ["O", "8b", 0.1452, 0.253, 0.183]], "relaxed_in": "r²SCAN", "starting_structure": "a calculated one from the Alexandria database"}, "ground_state": {"method": "r²SCAN", "program": "our DFT code", "energy_above_hull_meV_per_atom": 57, "magnetic_order": "none"}, "notes_on_the_results": {"notes": ["The remaining notes are on the crystal's structure and ground state.", "The crystal lies 57 meV per atom above another structure of this formula, a measured one (COD 9008418) in space group P4_2/mbc, whose strongest bonds, judged by their lengths, form chains."]}, "run_times": {"this_property": ["Our DFT code, r²SCAN single point with Bader charges (12 atoms, 216 k-points): 14 s on 4 vCPUs (AMD EPYC)."]}}